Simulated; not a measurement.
{"formula": "Sb2O3", "space_group": "Pccn", "property": "refractive index and optical absorption", "method": {"name": "r²SCAN by independent particles, moved to HSE06's gap, without excitons, local fields, phonons or spin–orbit coupling", "program": "dft", "known_error": "In our tests on 54 crystals with direct gaps over 1.2 eV, it missed the refractive index measured below the gap by 3% on average, while Abbe numbers were about a quarter too high, and absorption near the edge was often only half the measured."}, "notes": ["If p, d or f levels of Sb form a band edge, spin–orbit coupling mixes them, which can brighten a weak or forbidden transition, though not one that parity forbids, and can shrink the spread between polarisations.", "The onsets share the error of HSE06's gap. In our tests on 31 oxides and halides of Zn, Cd, Ga, In, Ge, Sn or Sb, HSE06's gap was nearly always narrower than the measured one, by 0.55 eV on average.", "The remaining notes are on the crystal's structure and ground state.", "The gap in r²SCAN is typically 20 to 30% too narrow, by our tests."], "caution": "The crystal's structure or ground state is in some doubt; see the notes after the results.", "values": {"refractive_index_at_long_wavelengths": 2.16, "electronic_permittivity": 4.68, "refractive_index_at_589_nm": 2.25, "refractive_index_at_589_nm_by_polarisation": {"along a": 2.13, "along b": 2.31, "along c": 2.31}, "birefringence_at_long_wavelengths": 0.154, "birefringence_at_589_nm": 0.177, "abbe_number": 17, "onset_of_direct_absorption_at_1_per_μm_eV": 3.42, "onset_above_band_gap_eV": 0.23, "onset_of_direct_absorption_at_10_per_μm_eV": 4.27, "direct_absorption_at_589_nm_per_μm": 0, "efficiency_of_an_ideal_solar_cell_0.5_μm_thick_by_direct_absorption_percent": 1.9}, "measured": ["The measured optical gap is 3.32 eV, taking the transition as direct, at an unstated temperature, by diffuse reflectance, on a powder, taken here to be of the form with space group Pccn (Abdellatif et al., Reaction Kinetics, Mechanisms and Catalysis, 2023).", "The measured refractive index is 2.18, for visible light polarised along a (quoted by the Handbook of Mineralogy). In this crystal's measurements the axes have been renamed where needed, so that a, b and c should be those of about 4.91, 12.46 and 5.41 Å. The papers and the calculated cell may name them otherwise.", "The measured refractive index is 2.35, for visible light polarised along b (quoted by the Handbook of Mineralogy). In this crystal's measurements the axes have been renamed where needed, so that a, b and c should be those of about 4.91, 12.46 and 5.41 Å. The papers and the calculated cell may name them otherwise.", "A measured optical gap includes the effect of vibrations, which usually narrow it, by as much as 1 eV in the widest gaps. The exciton's binding lowers it too, and only some calculations include that. It can lie above a calculated one where the gap is indirect or forbidden, or where it is read from a Tauc plot, which depends on the kind of transition that is assumed.", "An index that is measured with visible or near-infrared light lies above its long-wavelength limit, and the more so the nearer the light is to the gap.", "Measured: refractive index 2.35 (valentinite, at 589 nm, anisotropic crystal).", "Measured: refractive index 2.35 (orthorhombic, at 589 nm).", "Measured: size of the birefringence 0.17 (valentinite, single crystal)."], "structure": {"cell": {"a": 5.029, "b": 12.519, "c": 5.438}, "sites": [["Sb", "8e", 0.0465, 0.1274, 0.1786], ["O", "4c", 0.25, 0.25, 0.5247], ["O", "8e", 0.152, 0.0592, 0.8567]], "relaxed_in": "r²SCAN", "starting_structure": "a measured one from the Crystallography Open Database"}, "ground_state": {"method": "r²SCAN", "program": "dft", "energy_above_hull_meV_per_atom": 0, "magnetic_order": "none"}, "notes_on_the_results": {"notes": ["Every transition is moved up by 0.53 eV, which makes the least direct gap 3.19 eV, as in HSE06. That is also its band gap.", "The transition across r²SCAN's least direct gap, at Γ, is weak: its Kane energy 2|p|²/m is 0.83 eV, as a mean over polarisations (0.00 along a, 2.5 along b and 0.00 along c). That is summed over the 2 transitions within about 0.03 eV of the lowest. The first transition at that point whose mean Kane energy is 1 eV or more lies 1.08 eV higher.", "Some polarisation reaches 1 per μm at 3.22 eV, and at 3.62 eV all of them do, a spread of 0.40 eV. By axis, it is first reached at 3.47 eV along a, 3.22 eV along b and 3.62 eV along c.", "Up to 10 eV, the mean ε₂, smoothed, has peaks of 5.7 at 4.9 eV, 6.4 at 6.1 eV and 6.3 at 7.2 eV.", "Sunlight (AM1.5G) offers 1.1 mA/cm² above the band gap of 3.19 eV, of which a film 500 nm thick on a mirror, with no reflection at its front, absorbs 0.7. With only the radiative loss of a perfect absorber with that gap, a film's efficiency would be 1.9%.", "The remaining notes are on the crystal's structure and ground state.", "The crystal's relaxation moved far from the starting structure."]}, "run_times": {"this_property": ["HSE06 single point (20 atoms, 36 k-points): 23 s on 16 vCPUs (AMD EPYC).", "r²SCAN single point with independent-particle optics, 2 runs (20 atoms, 60 k-points): 19 s (1 k-point for the optics, 35 empty bands) and 8.3 min (69 empty bands) on 4 vCPUs (AMD EPYC).", "Together these used 40 vCPU-minutes."]}}